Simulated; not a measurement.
{"formula": "Sr2SiSe2S2", "space_group": "P2_1/m", "property": "band gap under pressure", "method": {"name": "r²SCAN+rVV10, from cells of slightly less and more volume with the shape and atoms relaxed, at 0 K", "program": "dft", "known_error": "In our tests of r²SCAN on nine mostly stiff crystals without moments, the gap's dE/d ln V was on average 1.0 eV from the measured one and its dE/dP 7 meV per GPa, though a soft crystal's error per GPa can be many times that."}, "notes": ["The remaining notes are on the crystal's structure and ground state.", "The gap in r²SCAN+rVV10 is typically 20 to 30% too narrow, by our tests."], "caution": "Some of these results are doubtful; see the notes after them.", "values": {"gap_slope_with_pressure_meV_per_GPa": -55.4, "gap_slope_with_log_volume_eV": 2.01, "least_direct_gap_slope_with_log_volume_eV": 2.01, "hydrostatic_bulk_modulus_GPa": 36.4}, "structure": {"cell": {"a": 6.635, "b": 6.933, "c": 8.359, "beta": 108.62}, "sites": [["Sr", "2e", 0.2057, 0.25, 0.4212], ["Sr", "2e", 0.2829, 0.25, 0.9507], ["Si", "2e", 0.724, 0.25, 0.7961], ["Se", "4f", 0.5022, 0.0039, 0.2685], ["S", "2e", 0.8919, 0.25, 0.0586], ["S", "2e", 0.9197, 0.25, 0.6383]], "relaxed_in": "r²SCAN+rVV10", "starting_structure": "a calculated one, made by putting other elements into a structure from the Materials Project or the Crystallography Open Database and relaxing it with the learned potential PET-OMat"}, "ground_state": {"method": "r²SCAN+rVV10", "program": "dft", "energy_above_hull_meV_per_atom": 43, "band_gap_eV": 2.99, "magnetic_order": "none"}, "notes_on_the_results": {"notes": ["With 2% less and more volume (steps of 0.02 in ln V), and the shape and atoms relaxed, the pressure changes by +0.77 and −0.69 GPa, which is a bulk modulus of 36.4 GPa. Each 1% of volume changes a by 0.40%, b by 0.40% and c by 0.17%, and the angles too.", "The r²SCAN+rVV10 gap changes by −42 meV when squeezed and by +39 meV when stretched, so dE/d ln V is 2.01 eV and dE/dP is −55.4 meV per GPa.", "The least direct gap changes by −41 meV when squeezed and by +39 meV when stretched, so its dE/d ln V is 2.01 eV and its dE/dP is −55.3 meV per GPa.", "Its elastic constants didn't settle whether the structure is mechanically stable, and these results are for it with its symmetry kept.", "The remaining notes are on the crystal's structure and ground state.", "The crystal lies 43 meV per atom above another structure of this formula, one built by analogy with a form of Ba₂SiSe₂S₂, in space group P2_1/m too but with its atoms arranged differently."]}, "run_times": {"this_property": ["r²SCAN+rVV10 relaxation in a fixed cell, 9 runs (14 atoms, 120 k-points): from 10 s (1 step) to 52 s (5 steps) on 16 vCPUs, summing to 3.1 min.", "r²SCAN+rVV10 single point with band energies, 3 runs (14 atoms, 24 k-points, bands at 51 k-points): 6 to 11 s each on 16 vCPUs (AMD EPYC), summing to 26 s.", "Together these used 57 vCPU-minutes."]}}